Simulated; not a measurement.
{"formula": "Mg2ZrTa3N6", "space_group": "C2/m", "property": "relaxed structure and formation energy", "method": {"name": "r²SCAN", "program": "dft", "known_error": "On compounds other than oxides and halides in our tests, it missed measured formation enthalpies by 0.06 eV per atom and volumes by 1.6% on average. Its competing phases and elements may have used any of our builds. Put on one zero, their energies agreed within 0.13 meV per atom in nine of ten, but about one magnetic run in fifty ended in another state."}, "notes": ["A learned potential took the relaxation's first steps, and DFT finished it. No distortion of lower symmetry was looked for, except any that an order of spins or orbitals brings, so the crystal may be unstable against one.", "The values with spin–orbit coupling rest on a further run, with no atom moved. All the others leave it out.", "The hull is built from a list of measured and predicted phases of these elements, in the same method. Most of those were relaxed by a learned potential and then loosely by DFT, which in a few left the potential's cell as it was.", "In our tests the cohesive energies of 22 transition metals missed by 0.4 eV per atom on average, and a compound carries its elements' errors in proportion.", "The states at the Fermi level are averaged over about 0.1 eV.", "A label such as Ta1 counts that element's sites, in the structure's order.", "The formation energy is relative to hcp Mg, ω-Zr (lower in r²SCAN than its usual form), bcc Ta and N₂ molecules.", "Our list of phases has no other structure of this formula, so none was compared."], "structure": {"cell": {"a": 5.336, "b": 9.266, "c": 5.466, "beta": 108.91}, "sites": [["Mg", "4g", 0, 0.3346, 0], ["Zr", "2a", 0, 0, 0], ["Ta", "2d", 0, 0.5, 0.5], ["Ta", "4h", 0, 0.1792, 0.5], ["N", "4i", 0.2519, 0, 0.7354], ["N", "8j", 0.2474, 0.3295, 0.753]], "relaxed_in": "r²SCAN", "before_relaxation": {"source": "a calculated one from the Alexandria database", "space_group": "C2/m", "cell": {"a": 5.37, "b": 9.339, "c": 5.501, "beta": 109.04}, "sites": [["Mg", "4g", 0, 0.3344, 0], ["Zr", "2a", 0, 0, 0], ["Ta", "2d", 0, 0.5, 0.5], ["Ta", "4h", 0, 0.1773, 0.5], ["N", "4i", 0.2534, 0, 0.7359], ["N", "8j", 0.2458, 0.3287, 0.7511]]}}, "values": {"formation_energy_eV_per_atom": -1.383, "energy_above_hull_meV_per_atom": 107, "cohesive_energy_eV_per_atom": 6.53, "band_gap_eV": 0.0, "states_at_fermi_level_per_eV_per_atom": 0.26, "unenhanced_sommerfeld_coefficient_mJ_per_K2_per_mol_of_atoms": 0.62, "density_g_per_cm3": 9.96, "volume_Å3_per_atom": 10.65, "magnetic_order": "none", "formation_energy_with_spin_orbit_eV_per_atom": -1.379, "band_gap_with_spin_orbit_eV": 0.0, "states_at_fermi_level_with_spin_orbit_per_eV_per_atom": 0.26, "dimensions_of_bonding": 3, "is_polar": false, "nearest_neighbours_Å": {"Ta–N": 2.1, "Mg–N": 2.17, "Zr–N": 2.23}, "neighbours": {"Mg": "6 N (2 at 2.17, 2 at 2.18 and 2 at 2.23 Å) [MgN₆ octahedron, angles 88 to 94°]", "Zr": "6 N (4 at 2.23 and 2 at 2.27 Å), 6 Mg (4 at 3.08 and 2 at 3.10 Å) and 6 Ta (2 at 3.14 and 4 at 3.20 Å) [ZrN₆ octahedron]", "Ta1": "6 N (2 at 2.12 and 4 at 2.23 Å), 6 Ta (2 at 2.97 and 4 at 3.14 Å), 4 Mg at 3.13 Å and 2 Zr at 3.14 Å [TaN₆ octahedron]", "Ta2": "6 N (2 at 2.10, 2 at 2.22 and 2 at 2.26 Å), 6 Ta (3 at 2.97, 2 at 3.14 and 1 at 3.32 Å), 4 Mg (2 at 3.09 and 2 at 3.14 Å) and 2 Zr at 3.20 Å [TaN₆ octahedron, angles 85 to 97°]", "N1": "3 Ta (1 at 2.12 and 2 at 2.26 Å), 2 Mg at 2.23 Å and 1 Zr at 2.27 Å", "N2": "3 Ta (1 at 2.10, 1 at 2.22 and 1 at 2.23 Å), 2 Mg at 2.17 and 2.18 Å and 1 Zr at 2.23 Å"}, "shortest_distances_of_other_pairs_Å": {"Mg–Mg": 3.07}, "lowest_mixture_of_other_formulas": [{"formula": "MgTa2N3", "space_group": "P6_3/mcm", "share_of_atoms": 0.722, "formation_energy_eV_per_atom": -1.404, "structure_is_from": "the Materials Project"}, {"formula": "MgZr3N4", "space_group": "Pm-3m", "share_of_atoms": 0.222, "formation_energy_eV_per_atom": -1.813, "structure_is_from": "our own calculations"}, {"formula": "Mg2TaN3", "space_group": "C2/m", "share_of_atoms": 0.056, "formation_energy_eV_per_atom": -1.323, "structure_is_by_analogy": true}], "energy_above_that_mixture_meV_per_atom": 107}, "notes_on_the_results": {"notes": ["Through its 6 N, Mg shares edges with 3 Mg, 3 Zr and 6 Ta, and corners with 6 Ta. Through its 6 N, Zr shares edges with 6 Mg and 6 Ta, and corners with 6 Ta. Through its 6 N, each Ta shares edges with 4 Mg, 2 Zr and 6 Ta, and corners with 4 Mg and 2 Zr.", "No lower state came from starting with parallel spins."]}, "run_times": {"relaxation_and_ground_state": ["The learned potential PET-MAD, first guess at the structure, which DFT may not use (12 atoms): 13 s on 4 vCPUs (AMD EPYC).", "r²SCAN single point, 2 runs (12 atoms): 18 s (294 k-points, light settings) and 20 s (80 k-points, spin-polarised) on 4 vCPUs (Intel Xeon).", "r²SCAN single point, 3 runs (12 atoms): from 8 s (294 k-points, spin-polarised, light settings) to 22 s (9×9×9 k-mesh) on 16 vCPUs (Intel Xeon), summing to 44 s.", "r²SCAN relaxation (12 atoms, 288 k-points, 6 steps): 22 s on 16 vCPUs (Intel Xeon).", "r²SCAN single point with band energies (12 atoms, 360 k-points, bands at 476 k-points): 22 s on 16 vCPUs (Intel Xeon).", "r²SCAN single point with density of states (12 atoms, 180 k-points, 1,440-point k-mesh for the density of states): 12 s on 16 vCPUs (Intel Xeon).", "r²SCAN+SOC single point with density of states (12 atoms, 180 k-points, 1,440-point k-mesh for the density of states): 58 s on 16 vCPUs (Intel Xeon).", "Together these used 46 vCPU-minutes."]}}